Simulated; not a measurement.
{"formula": "KMnP", "space_group": "P4/nmm", "property": "Bader charges", "method": {"name": "r²SCAN+rVV10, with Bader's analysis of the density", "program": "our DFT code", "known_error": "In our tests on over 100 crystals, our DFT code's and VASP's mean charges of an element differed by 0.01 e in the median, and by about 0.3 e at most, in perchlorates, where our DFT code's match a calculation with all the electrons."}, "notes": ["A Bader charge is not an oxidation state: in a salt it's usually smaller, and in an alloy it also counts how the atoms share the space.", "Our own script averages the atoms' charges, and gives any maximum of the density on a bond between two like atoms of a non-metal or metalloid to those atoms.", "The remaining notes are on the crystal's structure and ground state.", "Without a U, the gap in r²SCAN+rVV10 of a compound with moments on an open d shell can be several times too narrow.", "r²SCAN+rVV10 can choose the wrong magnetic order, or give one to a crystal that really has none."], "caution": "The crystal's structure or ground state is in some doubt; see the notes after the results.", "values": {"mean_charges_e": {"K": 0.73, "Mn": 0.85, "P": -1.58}, "mean_basin_volumes_Å3": {"K": 21.7, "Mn": 13.5, "P": 31.7}}, "structure": {"origin_choice": 2, "cell": {"a": 4.192, "c": 7.607}, "sites": [["K", "2c", 0.25, 0.25, 0.3561], ["Mn", "2a", 0.75, 0.25, 0], ["P", "2c", 0.25, 0.25, 0.8235]], "relaxed_in": "r²SCAN+rVV10", "starting_structure": "a calculated one from the Materials Project"}, "ground_state": {"method": "r²SCAN+rVV10", "program": "our DFT code", "energy_above_hull_meV_per_atom": 0, "magnetic_order": "antiferromagnetic"}, "notes_on_the_results": {"notes": ["The remaining notes are on the crystal's structure and ground state.", "The crystal's relaxation moved far from the starting structure.", "The crystal's strongest bonds, judged by their lengths, formed layers before its relaxation, and now form a three-dimensional network."]}, "run_times": {"this_property": ["Our DFT code, r²SCAN+rVV10 single point with Bader charges (12 atoms, 128 k-points, spin-polarised): 40 s on 4 vCPUs (AMD EPYC)."]}}